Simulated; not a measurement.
{"material": "amorphous Hf₇₃Nb₁₇La₁₀ oxide", "nominal_atomic_percent": {"Hf": 24.05, "La": 3.29, "Nb": 5.6, "O": 67.05}, "how_its_cells_were_made": "The learned potential PET-MAD-S 1.6 cooled 6 melts of about 100 atoms (starting temperature 4200 to 4500 K) at 93 to 290 K/ps, with its pressure corrected to DFT's, to 45% of their starting temperature, and then to 300 K in a few ps. VASP, in r²SCAN+rVV10 without spin, then relaxed each glass's atoms and volume at 0 K. Springs kept the hot anions from pairing. So fast a quench leaves more disorder than a real glass has, and the composition may really crystallise or unmix.", "cell": "Number 6 of 6. One cell's values scatter about the glass's.", "atoms_in_the_cell": {"Hf": 24, "La": 4, "Nb": 6, "O": 69}, "structure": {"method": "A learned potential's quench, last relaxed in r²SCAN+rVV10 by our DFT code.", "cubic_cell_side_angstrom": 10.917, "positions_angstrom": {"Hf": [[5.16, 5.32, 0.73], [6.02, 9.47, 2.06], [4.16, 8.84, 5.1], [5.09, 3.54, 5.97], [0.75, 3.39, 4.52], [7.02, 2.24, 3.73], [2.4, 6.2, 2.33], [2.81, 5.84, 5.69], [5.9, 0.2, 6.75], [7.1, 8.1, 6.1], [8.12, 4.83, 5.9], [2.09, 9.33, 2.72], [3.64, 8.79, 10.72], [5.74, 6.08, 3.94], [6.86, 8.11, 9.98], [3.54, 0.98, 3.84], [1.48, 1.92, 1.38], [4.84, 1.47, 0.79], [9.47, 7.81, 8.27], [10.16, 2.69, 9.99], [4.93, 6.65, 7.98], [0.88, 10.62, 9.7], [8.5, 10.86, 9.63], [1.73, 5.11, 10.22]], "La": [[10.41, 7.88, 0.75], [10.43, 7.11, 4.58], [0.92, 0.15, 6.12], [6.89, 3.36, 9.36]], "Nb": [[8.77, 10.23, 4.17], [10.87, 4.51, 7.14], [8.52, 4.86, 1.6], [1.71, 7.79, 8.13], [3.4, 1.92, 8.89], [8.79, 1.82, 6.71]], "O": [[1.94, 0.88, 8.2], [0.87, 7.73, 2.79], [6.86, 5.67, 1.95], [9.51, 0.29, 5.98], [3.07, 7.29, 4.22], [4.63, 10.31, 0.58], [4.44, 5.94, 2.49], [7.9, 9.27, 8.46], [4.96, 8.32, 9.24], [0.82, 3.46, 0.22], [1.51, 9.54, 0.51], [8.36, 1.8, 10.44], [6.61, 4.26, 4.53], [8.93, 4.3, 10.75], [8.59, 0.95, 3.46], [9.39, 5.84, 7.39], [3.13, 7.93, 1.52], [6.08, 0.8, 2.31], [10.16, 4.81, 5.22], [2.49, 9.32, 9.1], [0.33, 7.0, 9.24], [5.73, 3.41, 0.65], [4.99, 2.32, 4.26], [0.11, 1.05, 0.13], [8.62, 2.97, 5.19], [10.07, 9.54, 9.93], [0.99, 6.15, 0.8], [5.7, 7.86, 0.79], [4.42, 0.01, 5.44], [8.64, 7.2, 10.13], [4.1, 9.91, 3.11], [1.68, 4.22, 6.34], [3.18, 4.96, 0.71], [3.03, 3.63, 9.23], [1.76, 0.35, 2.67], [2.91, 6.67, 9.31], [2.26, 9.7, 4.82], [7.97, 9.23, 2.77], [1.58, 5.18, 3.94], [5.71, 5.7, 9.74], [3.46, 2.15, 2.07], [0.39, 9.15, 7.72], [7.25, 10.05, 5.42], [4.06, 4.98, 7.18], [8.26, 3.36, 2.55], [6.65, 4.18, 7.12], [9.13, 8.27, 6.28], [5.79, 8.23, 3.85], [5.2, 1.58, 9.68], [9.61, 6.11, 2.38], [2.84, 1.22, 10.65], [10.17, 0.96, 8.66], [2.12, 1.9, 4.88], [10.51, 9.61, 4.11], [6.97, 7.08, 7.88], [10.79, 2.57, 6.35], [0.4, 4.19, 8.9], [0.35, 2.76, 2.77], [4.18, 4.79, 4.67], [7.79, 6.53, 4.85], [7.48, 0.98, 8.04], [6.87, 1.64, 5.74], [7.33, 9.84, 0.08], [9.09, 3.32, 7.99], [3.24, 7.63, 6.87], [4.58, 1.94, 7.25], [0.93, 6.54, 6.68], [5.42, 9.14, 6.81], [5.36, 6.82, 5.85]]}}, "density": {"method": "The volume that VASP's r²SCAN+rVV10 gave after the learned potential's quench.", "known_error": "It was 4% from the measured density (root mean square) in 45 oxide glasses and dense films.", "g_per_cm3": 8.3}, "thermal_conductivity": {"method": "Calculated by the harmonic theory of Allen and Feldman, in r²SCAN+rVV10 without spin, by our plane-wave PAW DFT code. That relaxed the cell's atoms again at its volume, to 0.003 eV/Å, and found its force constants by perturbation theory, at 500 eV and Γ. They were interpolated to 4×4×4 wavevectors, with the long-ranged forces of the Born charges. A mode's diffusivity sums its couplings to the others by the heat flux, and we gave that sum's delta function a Gaussian's standard deviation of 1.1 meV, which is four spacings of the lower half of the modes. The modes have Bose–Einstein statistics, and the structure is frozen at every temperature. Anharmonicity, the long free paths of sound waves, any electrons' heat and a film's interfaces are left out.", "known_error": "It usually reads low, and it failed its check on films. For about 55 bulk oxide glasses at room temperature, it gave a median 0.8 of the measured value, and 0.65 to 1.1 for eight in ten. About a quarter of those were measured as diffusivities, which we multiplied by our own heat capacities. For 19 oxide and nitride films the median was 0.8 too, but that range was 0.5 to 1.6, and it predicted the changes between one laboratory's films no better than assuming none. In–Zn and In–Ga–Zn oxides read 0.45 to 0.75, and no oxide of Hf or Zr could be checked. Other temperatures are nearly unchecked, and the cold values can be much lower still, as Si₃N₄'s was at 100 K.", "cautions": ["Some of these results are doubtful; see the notes after them."], "at_300_k_w_per_m_k": 0.834, "along_x_y_and_z_at_300_k_w_per_m_k": [0.862, 0.846, 0.794], "by_temperature_w_per_m_k": {"100 K": 0.417, "150 K": 0.571, "200 K": 0.689, "250 K": 0.773, "300 K": 0.834, "400 K": 0.909, "500 K": 0.95, "600 K": 0.975}, "notes_on_the_results": {"cautions": ["In this cell, some interpolated modes away from Γ are imaginary, and are left out."]}}, "dielectric_response": {"method": "Perturbation theory in r²SCAN+rVV10 by our DFT code, on a shifted 2×2×2 mesh, with the ions' part from the harmonic modes at Γ. One soft mode can dominate that part in a cell.", "known_error": "These weren't themselves checked against measurements. In 356 oxide cells both constants were a median 2% above those of a method in VASP, whose static constant erred by about 25% against measured oxides. That one was 1.6 to 1.8 times too high for five of nine films with much La or Zr, and only 0.4 to 0.6 of the four highest measured constants, those of Nb₂O₅, SrTa₂O₆, LaLuO₃ and a bismuth borate.", "electronic_dielectric_constant": 4.52, "static_dielectric_constant": 23.8, "mean_born_charges_e": {"Hf": 5.03, "La": 4.44, "Nb": 5.39, "O": -2.47}}, "notes_on_the_results": {"remarks": ["1 of the 6 melts showed Bragg peaks at first, and ended amorphous only when cooled again, faster."]}, "run_times": ["r²SCAN+rVV10 relaxation, perturbation theory with a field and Allen–Feldman sums in our DFT code (103 atoms): 908 s on 16 vCPUs (AMD EPYC)."]}